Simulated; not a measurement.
{"formula": "Zr4CuZn", "space_group": "P4/mmm", "property": "Bader charges", "method": {"name": "r²SCAN, with Bader's analysis of the density", "program": "our DFT code", "known_error": "In our tests on over 100 crystals, our DFT code's and VASP's mean charges of an element differed by 0.01 e in the median, and by about 0.3 e at most, in perchlorates, where our DFT code's match a calculation with all the electrons."}, "notes": ["A Bader charge is not an oxidation state: in a salt it's usually smaller, and in an alloy it also counts how the atoms share the space.", "Our own script averages the atoms' charges, and gives any maximum of the density on a bond between two like atoms of a non-metal or metalloid to those atoms.", "Electrons between the atoms, as in an electride, count as an atom's unless the density has a maximum there."], "caution": "Some of these results are doubtful; see the notes after them.", "structure": {"cell": {"a": 3.254, "c": 11.24}, "sites": [["Zr", "2g", 0, 0, 0.3421], ["Zr", "2h", 0.5, 0.5, 0.151], ["Cu", "1a", 0, 0, 0], ["Zn", "1d", 0.5, 0.5, 0.5]], "relaxed_in": "r²SCAN", "starting_structure": "a calculated one from the Open Quantum Materials Database"}, "values": {"mean_charges_e": {"Zr": null, "Cu": -1.29, "Zn": -1.19}, "mean_basin_volumes_Å3": {"Zr": 18.8, "Cu": 20.1, "Zn": 21.1}, "electrons_outside_the_atoms_per_formula_unit": null}, "ground_state": {"method": "r²SCAN", "program": "our DFT code", "energy_above_hull_meV_per_atom": 11, "magnetic_order": "none"}, "notes_on_the_results": {"notes": ["The density has maxima away from the nuclei, whose 0.48 electrons per formula unit belong to no atom.", "Some are so faint that a small change of the density could remove them. Zr has +0.74 e with them and about +0.62 without, so its charge is not settled.", "The basins leave out 2% of the cell, where the density is under 0.001 electrons per bohr³ or belongs to no atom."]}, "run_times": {"this_property": ["Our DFT code, r²SCAN single point with Bader charges (6 atoms, 726 k-points): 37 s on 4 vCPUs (AMD EPYC)."]}}